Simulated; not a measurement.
{"material": "amorphous SiO₂/largely crystalline HfO₂ with an oxide layer of 50% Gd and 50% Yb", "family": "dipole layers between amorphous silica and largely crystalline hafnia", "design": {"dopant": "Gd", "codopant": "Yb", "share": 50}, "added_cations_1e14_per_cm2": {"Gd": 3.63, "Yb": 3.63}, "method": "Learned potentials made this structure. NEP89 quenched the two films, and PET-MAD relaxed them, and then, with every mass set to 25 u, melted the middle of the stack at 5000 K, held it at 3200 K for 4.5 ps, cooled it to 1400 K in 9 ps and then to 100 K, and relaxed it. r²SCAN in VASP at 420 eV (PAW, Γ point, dipole correction) then relaxed it for up to 12 steps, towards 0.12 eV/Å. Atoms tagged 0 stayed where the potentials put them, and those tagged 2 moved as one body. A threshold shift is the vacuum step of a blank, which is the same stack with a layer of HfO₂, less this stack's. The learned potential is poor for open 4f shells, so it melted Y in place of Gd, and only the DFT relaxation tells the two apart. There Gd is trivalent, with its 4f electrons held in the core, so their levels are left out of the gap. The learned potential is poor for open 4f shells, so it melted Lu in place of Yb, and only the DFT relaxation tells the two apart. There Yb is trivalent, with its 4f electrons held in the core, so their levels are left out of the gap. Our DFT code has no PAW file of Eu, Gd or Yb with 4f in the core, so VASP calculated these cells. The undoped ones are our DFT code's.", "check_against_measurements": "This method missed its check: for six elements, differences between mean shifts were 0.32 V off, where 0.25 was allowed and predicting no change gives 0.44. That supports a large change's direction, and not its size. The other quantities are unchecked. Measured with Gd alone, in other stacks: about −0.35 V from a cap of unknown dose, though +0.11 V without the gate's silicon overlayer (Caraveo-Frescas et al., Applied Physics Letters, 2012). No measured shift was compared for Yb.", "limits": "There is no silicon channel, gate metal or fixed charge, and the layer was put at the interface by hand. The potentials have no explicit long-range electrostatics. PET-MAD's energies favour large dipoles more than r²SCAN's do, so it probably exaggerates differences between layers. The slab's free faces can set its gap. The melt's height is fixed by an assumed volume for each oxide, which the added thickness mostly repeats.", "note": "This is one small glass. Its step scatters from glass to glass by 0.6 to 1.2 V, depending on the layer, so only the mean of many is a prediction. A state's shares are of its weight inside VASP's PAW spheres, and another division would give other shares.", "zero_of_the_shifts": "The blank only adds HfO₂ to HfO₂, which should shift nothing, yet its vacuum step lies 0.26 ± 0.05 V from that of the stack with no layer, for an unknown cause. So the zero of these shifts is unsure by about that much, and those from the blank were mostly more negative than the measured ones.", "threshold_shift_of_all_cells_V": {"mean": -0.424, "standard_error": 0.083, "cells": 128, "mean_from_the_stack_with_no_layer": -0.159}, "r2SCAN": {"vacuum_step_hafnia_less_silica_eV": -1.703, "slab_gap_eV": 3.761, "highest_filled_state_shares": {"Si": 0.0, "O": 0.91, "Hf": 0.09, "Yb": 0.0, "Gd": 0.0}, "lowest_empty_state_shares": {"Si": 0.0, "O": 0.16, "Hf": 0.78, "Yb": 0.02, "Gd": 0.04}, "threshold_shift_V": -0.23, "largest_force_left_eV_per_angstrom": 0.273, "dopants": {"Gd": {"effective_coordination_number": 4.61, "oxygen_bond_angstrom": 2.24, "share_of_its_oxygens_on_Si": 0.58, "share_of_its_oxygens_on_Hf": 0.53}, "Yb": {"effective_coordination_number": 5.05, "oxygen_bond_angstrom": 2.19, "share_of_its_oxygens_on_Si": 0.18, "share_of_its_oxygens_on_Hf": 0.76}}, "Si_O_Si_bridges": 40, "oxygens_on_one_Si": 16, "O_O_bonds": 0}, "structure_from_the_learned_potentials": {"cell_angstrom": [10.5, 10.5, 29.0], "elements": "Si O O O O Si Si O O O Si O Si O O Si Si O Si Si O O O O O O O Si O O Si O O O O O O O Si O Si Si O O Si O Si O O O O Si O O O O Si O O O Si O O Si O O Si O O Si Si Si O Hf Hf O O O O O O O O Hf O Hf O O O O O Hf O Hf O Hf O O O O O Hf Hf O O Hf Hf O O O O O Hf Hf O O O O Hf Hf O O O O Hf Hf O O O O Hf Hf O O Hf Hf O Hf Hf O O O Hf O O O O Yb O Gd Yb O Gd O Gd O Gd O Yb O O O Yb O", "tags": "00000101101101110010101010110010110000110110010101101101111000011010010022122212111111222121212112212111221211122211112212211211122222211221221111111111111111111111", "positions_angstrom": [[2.89, 8.423, 5.71], [7.888, 6.806, 6.058], [8.286, 2.009, 7.036], [9.665, 8.575, 5.562], [4.387, 8.602, 5.135], [1.024, 3.03, 16.962], [6.776, 9.222, 8.592], [4.297, 3.451, 9.853], [8.75, 5.202, 15.105], [8.072, 8.752, 7.728], [1.587, 8.564, 15.949], [10.45, 6.677, 10.205], [1.938, 3.24, 6.777], [7.188, 0.001, 9.433], [6.126, 7.119, 14.992], [9.366, 5.571, 9.751], [1.843, 8.073, 8.251], [3.144, 2.26, 6.297], [0.565, 0.839, 14.851], [1.388, 6.0, 6.252], [6.437, 2.167, 10.426], [4.971, 0.527, 5.545], [0.564, 10.091, 10.649], [1.742, 9.541, 5.353], [8.042, 5.794, 10.71], [8.966, 5.626, 8.246], [1.491, 7.634, 11.993], [6.768, 6.912, 11.01], [0.643, 9.047, 7.71], [0.4, 2.81, 6.473], [0.036, 1.056, 10.146], [2.182, 4.626, 6.014], [7.351, 7.426, 12.533], [5.524, 5.989, 11.348], [7.006, 9.18, 5.3], [5.868, 2.868, 5.989], [1.496, 6.551, 7.783], [10.315, 5.756, 5.954], [1.793, 9.054, 11.108], [6.601, 8.011, 9.794], [8.16, 8.385, 6.133], [7.466, 0.954, 10.706], [0.182, 1.982, 16.022], [10.125, 0.452, 6.082], [8.85, 5.644, 6.623], [1.141, 2.227, 10.552], [0.329, 9.528, 6.172], [2.276, 8.308, 9.745], [4.987, 1.571, 8.049], [10.418, 3.984, 17.736], [1.89, 4.936, 10.817], [9.874, 1.693, 7.054], [9.055, 1.338, 10.774], [5.67, 0.665, 14.718], [2.157, 7.042, 5.275], [7.07, 0.345, 12.136], [6.674, 8.236, 13.872], [10.136, 4.134, 9.848], [1.998, 1.152, 14.288], [5.635, 9.435, 7.465], [4.702, 1.822, 6.456], [6.578, 3.609, 8.351], [3.113, 8.473, 7.327], [0.861, 6.209, 11.49], [0.525, 9.818, 15.624], [1.97, 3.516, 8.362], [1.226, 3.695, 9.825], [10.328, 1.296, 8.539], [8.047, 4.34, 6.159], [5.501, 2.691, 9.178], [7.188, 3.207, 6.881], [5.518, 9.542, 5.851], [3.477, 2.213, 22.038], [10.476, 0.742, 23.431], [4.072, 7.258, 14.384], [6.972, 2.212, 22.042], [5.221, 4.7, 23.808], [5.227, 7.141, 23.858], [5.072, 3.524, 20.17], [5.228, 9.949, 23.804], [4.536, 2.079, 16.789], [7.235, 9.76, 17.764], [8.579, 8.878, 20.172], [2.338, 5.965, 17.514], [9.386, 8.196, 17.411], [1.224, 0.932, 19.612], [10.473, 4.74, 21.85], [10.471, 7.464, 22.045], [10.482, 9.991, 21.846], [8.843, 3.548, 20.188], [1.729, 9.946, 23.802], [7.524, 5.032, 19.709], [3.474, 4.741, 21.852], [4.086, 5.364, 19.906], [10.474, 2.215, 22.044], [4.141, 2.338, 18.699], [1.581, 9.044, 20.086], [3.474, 7.461, 22.048], [8.722, 4.7, 23.806], [4.113, 2.731, 13.182], [6.979, 7.459, 22.039], [3.476, 9.072, 18.897], [0.143, 4.673, 19.716], [2.16, 4.93, 19.429], [1.728, 1.888, 23.854], [3.477, 0.742, 23.429], [5.791, 0.459, 16.737], [8.72, 7.144, 23.865], [7.626, 4.93, 17.66], [1.902, 2.089, 17.945], [4.553, 9.524, 17.306], [3.48, 9.986, 21.847], [6.975, 5.994, 23.435], [8.723, 3.33, 22.333], [4.119, 4.553, 17.989], [0.601, 6.504, 18.544], [3.478, 7.044, 18.869], [5.246, 8.881, 20.105], [6.973, 0.744, 23.433], [8.724, 8.58, 22.33], [5.882, 6.13, 19.35], [1.722, 4.696, 23.806], [8.728, 9.953, 23.798], [2.755, 8.734, 14.834], [7.62, 0.926, 13.96], [1.724, 8.577, 22.33], [10.454, 5.462, 12.562], [3.179, 0.616, 19.379], [3.802, 6.534, 16.225], [5.222, 1.893, 23.86], [5.224, 3.332, 22.333], [5.227, 8.578, 22.331], [1.718, 7.138, 23.86], [6.975, 9.99, 21.85], [10.47, 5.992, 23.436], [6.808, 9.963, 19.688], [10.263, 0.009, 18.584], [1.725, 3.33, 22.33], [3.472, 5.992, 23.438], [9.084, 6.163, 19.745], [8.722, 1.892, 23.86], [6.976, 4.737, 21.851], [10.278, 8.377, 19.192], [1.279, 2.824, 20.263], [3.6, 5.495, 13.659], [5.777, 4.348, 15.656], [5.182, 8.726, 13.377], [3.89, 3.686, 15.045], [1.059, 6.993, 15.951], [9.584, 6.149, 16.825], [7.652, 3.526, 15.896], [7.708, 1.351, 16.168], [3.864, 0.454, 13.388], [2.003, 4.135, 16.258], [4.064, 4.402, 11.732], [7.766, 2.963, 13.768], [8.46, 4.978, 13.05], [1.944, 8.767, 17.514], [9.057, 10.177, 16.728], [5.816, 1.131, 18.896], [2.908, 9.888, 11.828], [9.657, 0.738, 14.082], [5.696, 5.932, 17.055], [7.681, 9.298, 14.56]]}, "structure_after_r2SCAN": {"cell_angstrom": [10.5, 10.5, 29.0], "elements": "Si O O O O Si Si O O O Si O Si O O Si Si O Si Si O O O O O O O Si O O Si O O O O O O O Si O Si Si O O Si O Si O O O O Si O O O O Si O O O Si O O Si O O Si O O Si Si Si O Hf Hf O O O O O O O O Hf O Hf O O O O O Hf O Hf O Hf O O O O O Hf Hf O O Hf Hf O O O O O Hf Hf O O O O Hf Hf O O O O Hf Hf O O O O Hf Hf O O Hf Hf O Hf Hf O O O Hf O O O O Yb O Gd Yb O Gd O Gd O Gd O Yb O O O Yb O", "tags": "00000101101101110010101010110010110000110110010101101101111000011010010022122212111111222121212112212111221211122211112212211211122222211221221111111111111111111111", "positions_angstrom": [[2.89, 8.423, 5.71], [7.888, 6.806, 6.058], [8.286, 2.009, 7.036], [9.665, 8.575, 5.562], [4.387, 8.602, 5.135], [0.996, 3.313, 16.823], [6.776, 9.222, 8.592], [4.289, 3.516, 9.797], [8.755, 5.38, 14.985], [8.072, 8.752, 7.728], [1.645, 8.877, 15.805], [10.527, 6.741, 10.151], [1.938, 3.24, 6.777], [7.202, -0.0, 9.433], [6.145, 7.325, 14.899], [9.428, 5.637, 9.727], [1.843, 8.073, 8.251], [3.144, 2.26, 6.297], [0.547, 1.111, 14.708], [1.388, 6.0, 6.252], [6.408, 2.18, 10.407], [4.971, 0.527, 5.545], [0.553, 10.121, 10.644], [1.742, 9.541, 5.353], [8.118, 5.939, 10.666], [8.966, 5.626, 8.246], [1.523, 7.69, 11.979], [6.844, 7.013, 11.004], [0.643, 9.047, 7.71], [0.4, 2.81, 6.473], [0.033, 1.091, 10.143], [2.182, 4.626, 6.014], [7.434, 7.619, 12.472], [5.69, 6.015, 11.441], [7.006, 9.18, 5.3], [5.868, 2.868, 5.989], [1.496, 6.551, 7.783], [10.315, 5.756, 5.954], [1.804, 9.107, 11.084], [6.558, 8.038, 9.77], [8.16, 8.385, 6.133], [7.464, 0.986, 10.677], [0.161, 2.274, 15.864], [10.125, 0.452, 6.082], [8.85, 5.644, 6.623], [1.134, 2.261, 10.561], [0.329, 9.528, 6.172], [2.292, 8.349, 9.733], [4.987, 1.571, 8.049], [10.38, 4.242, 17.61], [1.914, 4.984, 10.793], [9.874, 1.693, 7.054], [9.047, 1.388, 10.751], [5.688, 0.789, 14.666], [2.157, 7.042, 5.275], [7.068, 0.419, 12.124], [6.728, 8.429, 13.787], [10.164, 4.188, 9.855], [1.968, 1.429, 14.123], [5.635, 9.435, 7.465], [4.702, 1.822, 6.456], [6.578, 3.609, 8.351], [3.113, 8.473, 7.327], [0.896, 6.263, 11.466], [0.555, 10.102, 15.501], [1.97, 3.516, 8.362], [1.246, 3.724, 9.826], [10.328, 1.296, 8.539], [8.047, 4.34, 6.159], [5.483, 2.707, 9.16], [7.188, 3.207, 6.881], [5.518, 9.542, 5.851], [3.477, 2.584, 21.869], [10.476, 1.113, 23.262], [4.088, 7.484, 14.242], [6.972, 2.583, 21.873], [5.221, 5.071, 23.638], [5.227, 7.512, 23.689], [5.035, 3.824, 20.019], [5.228, 10.32, 23.635], [4.511, 2.323, 16.657], [7.254, 10.057, 17.662], [8.581, 9.212, 20.04], [2.375, 6.257, 17.344], [9.393, 8.482, 17.31], [1.229, 1.215, 19.464], [10.473, 5.111, 21.681], [10.471, 7.834, 21.876], [10.481, 10.362, 21.677], [8.833, 3.93, 20.038], [1.729, 10.317, 23.632], [7.565, 5.44, 19.571], [3.474, 5.112, 21.683], [4.084, 5.657, 19.727], [10.474, 2.586, 21.875], [4.13, 2.62, 18.559], [1.581, 9.331, 19.945], [3.474, 7.832, 21.879], [8.722, 5.071, 23.637], [4.172, 2.907, 13.182], [6.978, 7.83, 21.87], [3.485, 9.353, 18.771], [0.17, 4.975, 19.547], [2.179, 5.194, 19.249], [1.728, 2.259, 23.685], [3.477, 1.113, 23.26], [5.8, 0.712, 16.646], [8.72, 7.515, 23.696], [7.661, 5.246, 17.548], [1.87, 2.358, 17.796], [4.59, 9.777, 17.212], [3.48, 10.357, 21.678], [6.975, 6.364, 23.266], [8.723, 3.701, 22.164], [4.126, 4.841, 17.814], [0.648, 6.787, 18.388], [3.483, 7.331, 18.721], [5.256, 9.214, 19.971], [6.973, 1.115, 23.264], [8.724, 8.951, 22.161], [5.88, 6.421, 19.186], [1.722, 5.067, 23.637], [8.728, 10.324, 23.629], [2.828, 9.034, 14.694], [7.609, 1.102, 13.899], [1.724, 8.948, 22.161], [10.46, 5.521, 12.511], [3.177, 0.904, 19.216], [3.828, 6.83, 16.09], [5.222, 2.264, 23.691], [5.223, 3.703, 22.164], [5.227, 8.949, 22.162], [1.718, 7.509, 23.691], [6.975, 10.36, 21.68], [10.47, 6.363, 23.267], [6.819, 10.29, 19.56], [10.282, 0.277, 18.46], [1.725, 3.701, 22.161], [3.471, 6.362, 23.268], [9.139, 6.556, 19.588], [8.722, 2.264, 23.691], [6.975, 5.108, 21.682], [10.27, 8.622, 19.08], [1.276, 3.127, 20.096], [3.615, 5.698, 13.604], [5.818, 4.554, 15.576], [5.243, 8.893, 13.247], [3.916, 3.906, 15.004], [1.104, 7.314, 15.793], [9.621, 6.441, 16.64], [7.697, 3.751, 15.843], [7.708, 1.576, 16.069], [3.86, 0.605, 13.332], [1.975, 4.427, 16.137], [4.106, 4.51, 11.698], [7.725, 3.106, 13.72], [8.399, 5.077, 12.938], [2.002, 9.076, 17.368], [9.091, 10.454, 16.634], [5.811, 1.444, 18.77], [2.924, 9.955, 11.779], [9.63, 0.964, 13.971], [5.729, 6.2, 16.883], [7.73, 9.479, 14.506]]}, "run_times": ["melt and quench of 2 cells with the learned potential PET-MAD, 64 runs (164 atoms): 2,868 to 4,470 s each on 4 vCPUs (AMD EPYC, Intel Xeon).", "r²SCAN relaxation in VASP, 128 runs (164 atoms): 917 to 5,126 s each on 16 vCPUs (AMD EPYC, Intel Xeon).", "HSE06 single point in VASP, 4 runs (164 atoms): 1,371 to 2,022 s each on 16 vCPUs (AMD EPYC, Intel Xeon)."]}